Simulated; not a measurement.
{"formula": "LaNiC2", "space_group": "Cc", "property": "Bader charges", "method": {"name": "r²SCAN, with Bader's analysis of the density", "program": "our DFT code", "known_error": "In our tests on over 100 crystals, our DFT code's and VASP's mean charges of an element differed by 0.01 e in the median, and by about 0.3 e at most, in perchlorates, where our DFT code's match a calculation with all the electrons."}, "notes": ["A Bader charge is not an oxidation state: in a salt it's usually smaller, and in an alloy it also counts how the atoms share the space.", "Our own script averages the atoms' charges, and gives any maximum of the density on a bond between two like atoms of a non-metal or metalloid to those atoms.", "Electrons between the atoms, as in an electride, count as an atom's unless the density has a maximum there."], "caution": "The crystal's structure or ground state is in some doubt; see the notes after the results.", "structure": {"cell": {"a": 5.468, "b": 5.486, "c": 7.526, "beta": 102.86}, "sites": [["La", "4a", 0, 0.0801, 0], ["Ni", "4a", 0.0567, 0.4252, 0.6977], ["C", "4a", 0.3328, 0.1804, 0.7778], ["C", "4a", 0.481, 0.0779, 0.9277]], "relaxed_in": "r²SCAN", "starting_structure": "a calculated one from the Alexandria database"}, "values": {"mean_charges_e": {"La": 1.63, "Ni": 0.13, "C": -0.88}, "mean_basin_volumes_Å3": {"La": 19.7, "Ni": 13.1, "C": 11.1}}, "ground_state": {"method": "r²SCAN", "program": "our DFT code", "energy_above_hull_meV_per_atom": 15, "magnetic_order": "none"}, "notes_on_the_results": {"notes": ["The remaining notes are on the crystal's structure and ground state.", "The crystal lies 15 meV per atom above another structure of this formula, one from the Materials Project in space group Amm2."]}, "run_times": {"this_property": ["Our DFT code, r²SCAN single point with Bader charges (8 atoms, 845 k-points): 17 s on 16 vCPUs (AMD EPYC)."]}}